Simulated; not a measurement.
{"series": "Responses to fields and strains: GaN with n Zn on cation sites and n Ti on cation sites, in a cell of 48 formula units, as a film at 0% strain", "what_changes": "the number n", "about": "These values are gathered from the members' own records, and the series may have further members that aren't given here. A pair of members is compared in the methods that have both. The methods disagree on it if two put it in opposite orders, each by more than any stated margin, and it's otherwise too close to tell if one is within that margin. Signs are counted likewise. A percentage is null where the mean size is within the margin. Agreement between methods doesn't show that they're right.", "quantities": [{"quantity": "the wurtzite phase's static permittivity along c", "methods_and_checks": ["DFT, for one domain at 0 K, from structures that the learned potential PET-MAD proposed. Each functional has its own relaxations. Against measurements, the static permittivity of stress-free cells in r²SCAN+rVV10 had errors of +0 to +1% (2 values) in GaN."], "members": [{"member": "n = 0 (Ga48N48)", "r²SCAN+rVV10": 10.54, "r²SCAN": 10.63, "PBEsol": 11.19, "LDA": 10.7}, {"member": "n = 4 (Ga40Zn4Ti4N48)", "r²SCAN+rVV10": 12.26, "r²SCAN": 12.38, "PBEsol": 13.12, "LDA": 12.62}, {"member": "n = 8 (Ga32Zn8Ti8N48)", "r²SCAN+rVV10": 13.14, "r²SCAN": 13.27, "PBEsol": 14.15, "LDA": 13.66}], "agreement": {"margin": 0.05, "all methods": {"on_each_member's_sign": {"agree": 3, "disagree": 0}, "on_each_pair's_order": {"agree": 3, "disagree": 0}}, "r²SCAN against r²SCAN+rVV10": {"on_each_member's_sign": {"agree": 3, "disagree": 0}, "on_each_pair's_order": {"agree": 3, "disagree": 0}, "mean_difference": 0.113, "mean_absolute_difference_as_percent_of_the_mean_size": 0.9, "mean_absolute_difference_in_changes_between_members_as_percent_of_their_mean_size": 1.5}, "PBEsol against r²SCAN+rVV10": {"on_each_member's_sign": {"agree": 3, "disagree": 0}, "on_each_pair's_order": {"agree": 3, "disagree": 0}, "mean_difference": 0.84, "mean_absolute_difference_as_percent_of_the_mean_size": 7.0, "mean_absolute_difference_in_changes_between_members_as_percent_of_their_mean_size": 13.8}, "LDA against r²SCAN+rVV10": {"on_each_member's_sign": {"agree": 3, "disagree": 0}, "on_each_pair's_order": {"agree": 3, "disagree": 0}, "mean_difference": 0.347, "mean_absolute_difference_as_percent_of_the_mean_size": 2.9, "mean_absolute_difference_in_changes_between_members_as_percent_of_their_mean_size": 13.8}}}, {"quantity": "the wurtzite phase's e33, in C/m²", "methods_and_checks": ["DFT, for one domain at 0 K, from structures that the learned potential PET-MAD proposed. Each functional has its own relaxations. This quantity wasn't checked against measurements in GaN."], "members": [{"member": "n = 0 (Ga48N48)", "r²SCAN+rVV10": 0.79, "r²SCAN": 0.73, "PBEsol": 0.75, "LDA": 0.81}, {"member": "n = 4 (Ga40Zn4Ti4N48)", "r²SCAN+rVV10": 0.9, "r²SCAN": 0.83, "PBEsol": 0.87, "LDA": 0.95}, {"member": "n = 8 (Ga32Zn8Ti8N48)", "r²SCAN+rVV10": 0.97, "r²SCAN": 0.89, "PBEsol": 0.96, "LDA": 1.05}], "agreement": {"margin": 0.015, "all methods": {"on_each_member's_sign": {"agree": 3, "disagree": 0}, "on_each_pair's_order": {"agree": 3, "disagree": 0}}, "r²SCAN against r²SCAN+rVV10": {"on_each_member's_sign": {"agree": 3, "disagree": 0}, "on_each_pair's_order": {"agree": 3, "disagree": 0}, "mean_difference": -0.07, "mean_absolute_difference_as_percent_of_the_mean_size": 7.9, "mean_absolute_difference_in_changes_between_members_as_percent_of_their_mean_size": 11.1}, "PBEsol against r²SCAN+rVV10": {"on_each_member's_sign": {"agree": 3, "disagree": 0}, "on_each_pair's_order": {"agree": 3, "disagree": 0}, "mean_difference": -0.0267, "mean_absolute_difference_as_percent_of_the_mean_size": 3.0, "mean_absolute_difference_in_changes_between_members_as_percent_of_their_mean_size": 16.7}, "LDA against r²SCAN+rVV10": {"on_each_member's_sign": {"agree": 3, "disagree": 0}, "on_each_pair's_order": {"agree": 3, "disagree": 0}, "mean_difference": 0.05, "mean_absolute_difference_as_percent_of_the_mean_size": 5.6, "mean_absolute_difference_in_changes_between_members_as_percent_of_their_mean_size": 33.3}}}, {"quantity": "the wurtzite phase's d33 with its plane clamped, in pm/V", "methods_and_checks": ["DFT, for one domain at 0 K, from structures that the learned potential PET-MAD proposed. Each functional has its own relaxations. This quantity wasn't checked against measurements in GaN."], "members": [{"member": "n = 0 (Ga48N48)", "r²SCAN+rVV10": 1.96, "r²SCAN": 1.82, "PBEsol": 1.96, "LDA": 1.98}, {"member": "n = 4 (Ga40Zn4Ti4N48)", "r²SCAN+rVV10": 2.54, "r²SCAN": 2.34, "PBEsol": 2.57, "LDA": 2.62}, {"member": "n = 8 (Ga32Zn8Ti8N48)", "r²SCAN+rVV10": 3.03, "r²SCAN": 2.8, "PBEsol": 3.16, "LDA": 3.23}], "agreement": {"margin": 0.05, "all methods": {"on_each_member's_sign": {"agree": 3, "disagree": 0}, "on_each_pair's_order": {"agree": 3, "disagree": 0}}, "r²SCAN against r²SCAN+rVV10": {"on_each_member's_sign": {"agree": 3, "disagree": 0}, "on_each_pair's_order": {"agree": 3, "disagree": 0}, "mean_difference": -0.19, "mean_absolute_difference_as_percent_of_the_mean_size": 7.6, "mean_absolute_difference_in_changes_between_members_as_percent_of_their_mean_size": 8.4}, "PBEsol against r²SCAN+rVV10": {"on_each_member's_sign": {"agree": 3, "disagree": 0}, "on_each_pair's_order": {"agree": 3, "disagree": 0}, "mean_difference": 0.0533, "mean_absolute_difference_as_percent_of_the_mean_size": 2.1, "mean_absolute_difference_in_changes_between_members_as_percent_of_their_mean_size": 12.1}, "LDA against r²SCAN+rVV10": {"on_each_member's_sign": {"agree": 3, "disagree": 0}, "on_each_pair's_order": {"agree": 3, "disagree": 0}, "mean_difference": 0.1, "mean_absolute_difference_as_percent_of_the_mean_size": 4.0, "mean_absolute_difference_in_changes_between_members_as_percent_of_their_mean_size": 16.8}}}, {"quantity": "the wurtzite phase's thickness coupling kt², in %", "methods_and_checks": ["DFT, for one domain at 0 K, from structures that the learned potential PET-MAD proposed. Each functional has its own relaxations. This quantity wasn't checked against measurements in GaN."], "members": [{"member": "n = 0 (Ga48N48)", "r²SCAN+rVV10": 1.6, "r²SCAN": 1.4, "PBEsol": 1.5, "LDA": 1.7}, {"member": "n = 4 (Ga40Zn4Ti4N48)", "r²SCAN+rVV10": 2.1, "r²SCAN": 1.7, "PBEsol": 1.9, "LDA": 2.2}, {"member": "n = 8 (Ga32Zn8Ti8N48)", "r²SCAN+rVV10": 2.5, "r²SCAN": 2.1, "PBEsol": 2.4, "LDA": 2.7}], "agreement": {"margin": 0.15, "all methods": {"on_each_member's_sign": {"agree": 3, "disagree": 0}, "on_each_pair's_order": {"agree": 3, "disagree": 0}}, "r²SCAN against r²SCAN+rVV10": {"on_each_member's_sign": {"agree": 3, "disagree": 0}, "on_each_pair's_order": {"agree": 3, "disagree": 0}, "mean_difference": -0.333, "mean_absolute_difference_as_percent_of_the_mean_size": 16.1, "mean_absolute_difference_in_changes_between_members_as_percent_of_their_mean_size": 22.2}, "PBEsol against r²SCAN+rVV10": {"on_each_member's_sign": {"agree": 3, "disagree": 0}, "on_each_pair's_order": {"agree": 3, "disagree": 0}, "mean_difference": -0.133, "mean_absolute_difference_as_percent_of_the_mean_size": 6.5, "mean_absolute_difference_in_changes_between_members_as_percent_of_their_mean_size": 11.1}, "LDA against r²SCAN+rVV10": {"on_each_member's_sign": {"agree": 3, "disagree": 0}, "on_each_pair's_order": {"agree": 3, "disagree": 0}, "mean_difference": 0.133, "mean_absolute_difference_as_percent_of_the_mean_size": 6.5, "mean_absolute_difference_in_changes_between_members_as_percent_of_their_mean_size": 11.1}}}, {"quantity": "the wurtzite phase's C33, in GPa", "methods_and_checks": ["DFT, for one domain at 0 K, from structures that the learned potential PET-MAD proposed. Each functional has its own relaxations. Against measurements, the stiffness of stress-free cells in r²SCAN+rVV10 had errors of −2 to +5% (5 values) in GaN."], "members": [{"member": "n = 0 (Ga48N48)", "r²SCAN+rVV10": 404.0, "r²SCAN": 399.0, "PBEsol": 382.0, "LDA": 409.0}, {"member": "n = 4 (Ga40Zn4Ti4N48)", "r²SCAN+rVV10": 356.0, "r²SCAN": 353.0, "PBEsol": 338.0, "LDA": 361.0}, {"member": "n = 8 (Ga32Zn8Ti8N48)", "r²SCAN+rVV10": 320.0, "r²SCAN": 318.0, "PBEsol": 304.0, "LDA": 324.0}], "agreement": {"margin": 1.5, "all methods": {"on_each_member's_sign": {"agree": 3, "disagree": 0}, "on_each_pair's_order": {"agree": 3, "disagree": 0}}, "r²SCAN against r²SCAN+rVV10": {"on_each_member's_sign": {"agree": 3, "disagree": 0}, "on_each_pair's_order": {"agree": 3, "disagree": 0}, "mean_difference": -3.33, "mean_absolute_difference_as_percent_of_the_mean_size": 0.9, "mean_absolute_difference_in_changes_between_members_as_percent_of_their_mean_size": 3.6}, "PBEsol against r²SCAN+rVV10": {"on_each_member's_sign": {"agree": 3, "disagree": 0}, "on_each_pair's_order": {"agree": 3, "disagree": 0}, "mean_difference": -18.7, "mean_absolute_difference_as_percent_of_the_mean_size": 5.2, "mean_absolute_difference_in_changes_between_members_as_percent_of_their_mean_size": 7.1}, "LDA against r²SCAN+rVV10": {"on_each_member's_sign": {"agree": 3, "disagree": 0}, "on_each_pair's_order": {"agree": 3, "disagree": 0}, "mean_difference": 4.67, "mean_absolute_difference_as_percent_of_the_mean_size": 1.3, "mean_absolute_difference_in_changes_between_members_as_percent_of_their_mean_size": 1.2}}}]}